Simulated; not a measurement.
{"material": "amorphous W₇₉Ta₂₁", "nominal_atomic_percent": {"Ta": 21.0, "W": 79.0}, "how_its_cells_were_made": "The learned potential PET-MAD-S 1.6 cooled 6 melts of about 99 atoms (starting temperature 3300 to 3700 K) at 27 to 260 K/ps, with its pressure corrected to DFT's, to 45% of their starting temperature, and then to 300 K in a few ps. VASP, in r²SCAN at one k-point, without spin, then relaxed each glass's atoms and volume at 0 K. So fast a quench leaves more disorder than a real glass has, and the composition may really crystallise or unmix.", "cell": "Number 3 of 5. One cell's values scatter about the glass's.", "atoms_in_the_cell": {"Ta": 20, "W": 77}, "structure": {"method": "A learned potential's quench, relaxed in r²SCAN by VASP.", "cubic_cell_side_angstrom": 11.8, "positions_angstrom": {"Ta": [[11.64, 2.97, 6.6], [8.07, 0.02, 8.24], [0.4, 9.91, 2.01], [8.11, 2.84, 9.84], [11.1, 0.59, 2.93], [6.79, 5.78, 1.36], [10.15, 4.56, 8.58], [3.88, 2.29, 10.35], [4.99, 9.92, 2.5], [4.43, 6.99, 2.63], [10.04, 7.78, 1.74], [10.07, 6.65, 10.67], [2.49, 3.99, 5.55], [7.25, 7.31, 7.0], [5.57, 9.85, 11.5], [4.97, 11.48, 7.77], [10.45, 1.68, 9.07], [3.17, 8.3, 9.95], [0.08, 4.8, 4.07], [0.81, 5.89, 9.92]], "W": [[8.51, 11.22, 10.73], [8.81, 8.97, 9.04], [9.56, 5.18, 5.81], [6.24, 0.82, 10.43], [2.77, 6.31, 7.68], [1.16, 10.35, 10.91], [6.2, 9.21, 9.0], [7.61, 6.34, 9.74], [0.42, 0.09, 7.08], [6.03, 2.12, 7.96], [4.26, 3.95, 7.79], [6.22, 2.64, 0.75], [7.33, 10.43, 3.88], [11.09, 0.46, 11.78], [10.95, 10.9, 9.07], [7.31, 8.28, 2.33], [9.88, 10.08, 3.9], [2.37, 4.87, 2.64], [9.84, 0.35, 5.85], [2.69, 9.07, 4.05], [5.06, 4.2, 3.46], [3.57, 11.32, 10.32], [3.49, 2.37, 2.31], [4.36, 4.56, 0.77], [7.67, 3.51, 2.68], [2.67, 11.14, 5.97], [1.88, 0.62, 0.67], [2.55, 6.65, 4.9], [11.45, 7.66, 4.65], [5.7, 1.24, 3.3], [6.92, 11.5, 1.29], [6.97, 5.9, 4.34], [1.85, 3.62, 11.72], [5.65, 8.24, 4.77], [9.35, 5.63, 3.11], [7.16, 9.9, 6.5], [11.06, 3.53, 11.07], [8.7, 7.89, 4.81], [11.72, 5.38, 1.08], [4.88, 5.84, 5.98], [6.78, 3.25, 5.31], [8.76, 1.65, 0.46], [5.2, 7.16, 11.45], [8.35, 1.01, 3.18], [2.68, 11.69, 3.21], [4.21, 8.74, 6.96], [1.23, 1.15, 9.79], [4.93, 10.85, 5.0], [2.95, 9.33, 0.94], [1.2, 8.64, 6.63], [9.75, 2.84, 4.56], [1.25, 1.58, 4.76], [0.05, 8.46, 9.08], [9.31, 10.63, 1.43], [4.21, 1.67, 5.41], [7.93, 8.4, 11.55], [0.4, 10.56, 4.79], [1.45, 3.69, 8.66], [10.08, 9.58, 6.72], [0.44, 5.73, 6.76], [5.94, 4.26, 10.25], [10.11, 7.11, 7.56], [1.26, 7.28, 2.58], [3.44, 5.16, 10.08], [7.14, 4.71, 7.54], [8.83, 4.62, 0.16], [5.2, 6.58, 8.67], [10.26, 3.17, 2.01], [2.7, 1.65, 7.57], [0.62, 7.86, 11.79], [2.11, 10.39, 8.43], [2.63, 6.42, 0.42], [8.74, 2.62, 7.01], [7.03, 0.69, 5.8], [10.48, 9.44, 11.26], [4.43, 0.36, 0.89], [0.93, 2.64, 2.27]]}}, "density": {"method": "The volume that VASP's r²SCAN gave after the learned potential's quench.", "known_error": "Against 31 measured amorphous metals it was 3% high on average, and its root-mean-square error in a change was 9%.", "g_per_cm3": 18.0}, "resistivity": {"method": "Calculated by the Kubo–Greenwood formula, in r²SCAN without spin, by our plane-wave PAW DFT code, at 500 eV on a shifted 3×3×3 mesh. The formula's delta function is broadened to a half-width of 0.1 eV at 1/e of its height. The conductivity is averaged over the axes. The structure is VASP's relaxed one, with no thermal motion, so the temperature enters only by the Fermi function. Spin–orbit coupling, localisation beyond the cell, and a real sample's impurities, voids and surfaces are left out.", "known_error": "It narrowly missed our bar on 93 measured amorphous metals with under 40% of Mn, Fe and Co. It was about 10% low on average, and the root-mean-square error of the logarithm was 26% (32% among films), against 53% for one constant. By a split made afterwards, the 71 that are based on transition metals give 21% against 28%, with 83% of clearly different pairs in the right order, where our bar is 85%. All ten that measure over 300 µΩ cm came out at 0.4 to 0.7 of that. Only one of the 93 held nitrogen, and none was a boride or phosphide of an early transition metal.", "cautions": ["Some of these results are doubtful; see the notes after them."], "at_300_k_microohm_cm": 143.0, "at_other_broadenings_microohm_cm": {"0.05 eV": 140.0, "0.2 eV": 139.0, "0.4 eV": 133.0}, "notes_on_the_results": {"cautions": ["In this cell, Bragg reflections are stronger than in most of our glasses, and such partial order can lower the resistivity.", "Among the checked alloys that were calculated at 100 to 200 µΩ cm, one constant did as well as this method (22%), so a small difference from another such alloy may not be real."]}}, "density_of_states": {"method": "Our sums over the same levels, in r²SCAN without spin, by our plane-wave PAW DFT code, each broadened by exp(−x²/s²) with s = 0.15 eV, and counting both spins.", "known_error": "It wasn't checked against measurements. A measured Sommerfeld coefficient is larger than the bare one, by the electrons' coupling to vibrations and spins.", "at_the_fermi_level_per_ev_and_atom": 0.71}, "run_times": ["r²SCAN ground state and Kubo–Greenwood sums in our DFT code (97 atoms): 316 s on 16 vCPUs (AMD EPYC)."]}